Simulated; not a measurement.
{"formula": "C6H10Br4FeN2", "space_group": "P2_1/m", "property": "effective masses", "method": {"name": "r²SCAN+rVV10 without spin–orbit coupling or phonons, as the bare bands' conductivity masses, averaged over each edge's carriers at 300 K", "program": "The DFT code and BoltzTraP2 26.3.1"}, "notes": ["A carrier's mass is the harmonic mean over directions.", "The distance to the next band is the least at one k-point, among the states within 0.1 eV of the edge.", "The moments are held in their order, which a real crystal may have lost at 300 K. Another order, even of nearly the same energy, can halve or double a heavy mass.", "Values are capped at 50 mₑ. A heavier mass is only rough, and the interpolation's noise can make it far too light.", "The remaining notes are on the crystal's structure and ground state.", "Without a U, the gap in r²SCAN+rVV10 of a compound with moments on an open d shell can be several times too narrow.", "r²SCAN+rVV10 can choose the wrong magnetic order, or give one to a crystal that really has none."], "caution": "Some of these results are doubtful; see the notes after them.", "values": {"electron_mass_mₑ": 9.1, "electron_masses_by_direction_mₑ": {"along b": 4.0, "along a": 14, "normal to the ab plane": "over 50"}, "electron_density_of_states_mass_mₑ": 6.8, "effective_density_of_conduction_states_at_300_K_per_cm3": 4.5e+20, "distance_to_the_next_conduction_band_of_its_spin_eV": 0.0, "hole_mass_mₑ": 23, "hole_masses_by_direction_mₑ": {"along b": 8.8, "at 13° from a": "over 50", "at 13° from the normal to the ab plane": "over 50"}, "hole_density_of_states_mass_mₑ": 12, "effective_density_of_valence_states_at_300_K_per_cm3": 1e+21, "distance_to_the_next_valence_band_of_its_spin_eV": 0.0}, "structure": {"cell": {"a": 6.499, "b": 13.964, "c": 6.681, "beta": 91.95}, "sites": [["N", "4f", 0.1449, 0.016, 0.1442], ["H", "4f", 0.0448, 0.1744, 0.3486], ["H", "4f", 0.2259, 0.6545, 0.6736], ["H", "4f", 0.0658, 0.5785, 0.5243], ["H", "4f", 0.2553, 0.0272, 0.2533], ["H", "4f", 0.3384, 0.5751, 0.9875], ["Fe", "2e", 0.308, 0.25, 0.7955], ["C", "4f", 0.043, 0.5586, 0.8389], ["C", "4f", 0.0758, 0.6201, 0.6631], ["C", "4f", 0.1881, 0.5422, 0.9873], ["Br", "2e", 0.4257, 0.25, 0.1326], ["Br", "2e", 0.9479, 0.25, 0.8033], ["Br", "4f", 0.4203, 0.1086, 0.6323]], "relaxed_in": "r²SCAN+rVV10", "starting_structure": "a measured one from the Crystallography Open Database"}, "ground_state": {"method": "r²SCAN+rVV10", "program": "dft", "energy_above_hull_meV_per_atom": 163, "magnetic_order": "antiferromagnetic"}, "notes_on_the_results": {"notes": ["Electrons: 3.98 mₑ along b, 13.6 along a and over 310 normal to the ab plane, with a harmonic mean of 9.14. Their density-of-states mass, with all bands and valleys, is 6.85 mₑ. At the edge's own wavevector, the next band of its spin lies 0.10 eV higher. Among the states within 0.1 eV of the edge, that vertical distance falls to zero.", "Holes: 8.79 mₑ along b, 93 at 13° from a and 120 at 13° from the normal to the ab plane, with a harmonic mean of 22.6. Their density-of-states mass, with all bands and valleys, is 11.8 mₑ. At the edge's own wavevector, the next band of its spin lies 0.08 eV lower. Among the states within 0.1 eV of the edge, that vertical distance falls to zero.", "The gap of these bands, 0.13 eV, is well under HSE06's, 0.89, but HSE06 can overstate the gaps of such compounds, so either may be the nearer.", "The real crystal may be a metal, without these band edges.", "The magnetic cell is twice as large as the crystal's primitive cell. That folds the bands, so the next band can be the same one, brought from another wavevector.", "The remaining notes are on the crystal's structure and ground state.", "Its volume ends 8% smaller than in the measured structure from which it began. The calculation leaves out thermal and zero-point expansion."], "on_the_method": {"known_error": "We have no test on magnets or on crystals of molecules or on bands as narrow as its electrons' and holes', whose masses depend strongly on the functional, and whose real carriers often hop as small polarons."}}, "run_times": {"this_property": ["r²SCAN+rVV10 single point with band energies, 6 runs (92 atoms, 84 k-points, spin-polarised): from 49 s (bands at 20 k-points) to 14 min (bands at 320 k-points) on 16 vCPUs, summing to 43 min.", "BoltzTraP2, band interpolation and Boltzmann transport (92 atoms, 12 bands, 155 irreducible k-points): 2 s on 4 vCPUs (Intel Xeon).", "Together these used 12 vCPU-hours."]}}